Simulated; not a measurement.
{"formula": "Co3Mn3Nb2O16", "space_group": "P1", "property": "relaxed structure and formation energy", "method": {"name": "r²SCAN+U (U = 2.3 eV on Co and 1.7 eV on Mn)", "program": "dft", "known_error": "On oxides and halides with a U in our tests, it missed measured formation enthalpies by 0.03 eV per atom and volumes by 1% on average. Its competing phases and elements may have used any of our builds. Put on one zero, their energies agreed within 0.13 meV per atom in nine of ten, but about one magnetic run in fifty ended in another state."}, "notes": ["A learned potential took the relaxation's first steps, and DFT finished it. No distortion of lower symmetry was looked for, except any that an order of spins or orbitals brings, so the crystal may be unstable against one.", "The hull is built from a list of measured and predicted phases of these elements, in the same method. Most of those were relaxed by a learned potential and then loosely by DFT, which in a few left the potential's cell as it was.", "The energies of the metals with a U, and of O₂, F₂ and Cl₂, each have a shift that is fitted to measured formation enthalpies.", "A label such as Co1 counts that element's sites, in the structure's order.", "The formation energy is relative to Co's fitted energy, Mn's fitted energy, bcc Nb and O₂'s fitted energy.", "In our tests on oxides, the gap in r²SCAN with a U missed measured ones by 0.5 eV on average, and was about as often too wide as too narrow.", "r²SCAN+U can choose the wrong magnetic order, or give one to a crystal that really has none.", "With a U, an order of the d orbitals can distort a crystal far more than it really does."], "caution": "Some of these results are doubtful; see the notes after them.", "structure": {"cell": {"a": 5.658, "b": 5.675, "c": 9.158, "alpha": 89.05, "beta": 89.3, "gamma": 60.11}, "sites": [["Co", "1a", 0, 0, 0], ["Co", "1a", 0.1606, 0.668, 0.4981], ["Co", "1a", 0.6552, 0.1737, 0.4995], ["Mn", "1a", 0, 0.4955, 0.9966], ["Mn", "1a", 0.4936, 0, 0.9957], ["Mn", "1a", 0.6556, 0.6681, 0.4964], ["Nb", "1a", 0.1541, 0.1592, 0.715], ["Nb", "1a", 0.4972, 0.4863, 0.2168], ["O", "1a", 0.1615, 0.6651, 0.1125], ["O", "1a", 0.1654, 0.1656, 0.1037], ["O", "1a", 0.314, 0.3162, 0.8792], ["O", "1a", 0.3152, 0.8708, 0.8795], ["O", "1a", 0.3384, 0.3599, 0.3827], ["O", "1a", 0.3399, 0.8027, 0.3809], ["O", "1a", 0.4847, 0.5042, 0.6019], ["O", "1a", 0.4929, 0.9994, 0.6123], ["O", "1a", 0.6633, 0.6675, 0.1131], ["O", "1a", 0.665, 0.1574, 0.1136], ["O", "1a", 0.7882, 0.3608, 0.3797], ["O", "1a", 0.8284, 0.838, 0.4001], ["O", "1a", 0.8318, 0.8336, 0.8982], ["O", "1a", 0.8669, 0.3193, 0.8805], ["O", "1a", 0.9883, 0.9972, 0.6116], ["O", "1a", 0.9888, 0.5055, 0.6119]], "relaxed_in": "r²SCAN+U (U = 2.3 eV on Co and 1.7 eV on Mn)", "before_relaxation": {"source": "a calculated one from the Materials Project", "space_group": "Cm", "cell": {"a": 9.964, "b": 5.774, "c": 9.326, "beta": 91}, "sites": [["Co", "2a", 0, 0, 0], ["Co", "4b", 0.0843, 0.2509, 0.4981], ["Mn", "2a", 0.3375, 0, 0.4985], ["Mn", "4b", 0.2532, 0.25, 0.9976], ["Nb", "2a", 0.509, 0, 0.2164], ["Nb", "2a", 0.8425, 0, 0.7143], ["O", "2a", 0.0058, 0, 0.6108], ["O", "2a", 0.1635, 0, 0.404], ["O", "2a", 0.1673, 0, 0.8993], ["O", "2a", 0.3343, 0, 0.1158], ["O", "2a", 0.5072, 0, 0.6008], ["O", "2a", 0.6494, 0, 0.3841], ["O", "2a", 0.6851, 0, 0.8803], ["O", "2a", 0.8359, 0, 0.1043], ["O", "4b", 0.0863, 0.2438, 0.1138], ["O", "4b", 0.2516, 0.2459, 0.6132], ["O", "4b", 0.4087, 0.2755, 0.8813], ["O", "4b", 0.4283, 0.2261, 0.3824]]}}, "values": {"formation_energy_eV_per_atom": -1.849, "energy_above_hull_meV_per_atom": 95, "band_gap_eV": 1.49, "gap_is_direct": false, "least_direct_gap_eV": 1.56, "density_g_per_cm3": 5.1, "volume_Å3_per_atom": 10.62, "magnetic_order": "ferromagnetic", "kind_of_order_is_decided_in_this_method": false, "net_moment_μB_per_formula_unit": 10.0, "dimensions_of_bonding": 3, "is_polar": true, "nearest_neighbours_Å": {"Co–O": 1.86, "Mn–O": 1.86, "Nb–O": 1.88}, "neighbours": {"Co1 and Co3": "6 O at 1.89 to 1.94 Å [CoO₆ octahedron, angles 82 to 99°]", "Co2": "6 O at 1.86 to 1.94 Å [CoO₆ octahedron, angles 83 to 98°]", "Mn1, Mn2 and Mn3": "6 O at 1.86 to 1.96 Å [MnO₆ octahedron, angles 82 to 99°]", "Nb1 and Nb2": "6 O at 1.88 to 2.18 Å [NbO₆ octahedron, uneven bonds, angles 73 to 98°]", "O1, O4, O8, O10, O11, O14 and O16": "1 Nb at 1.88 to 2.07 Å, 1 Co at 1.90 to 1.94 Å and 1 Mn at 1.86 to 1.96 Å", "O2 and O13": "2 Mn at 1.88 to 1.89 Å and 1 Co at 1.89 to 1.90 Å", "O3": "2 Mn at 1.88 Å (97° apart) and 1 Nb at 2.18 Å", "O5 and O15": "2 Co at 1.86 to 1.94 Å and 1 Nb at 1.88 to 2.05 Å", "O6": "1 Co at 1.87 Å, 1 Mn at 1.88 Å (Co–O–Mn 97°) and 1 Nb at 2.18 Å", "O7 and O12": "2 Co at 1.86 to 1.90 Å and 1 Mn at 1.88 to 1.89 Å", "O9": "1 Nb at 1.94 Å and 2 Mn at 1.95 and 1.96 Å"}, "shortest_distances_of_other_pairs_Å": {"Co–Mn": 2.79, "Co–Co": 2.81, "Mn–Mn": 2.81, "Co–Nb": 3.0, "Mn–Nb": 3.07}, "lowest_mixture_of_other_formulas": [{"formula": "MnO2", "space_group": "P4_2/mnm", "share_of_atoms": 0.375, "formation_energy_eV_per_atom": -1.836, "structure_is_from": "the Materials Project"}, {"formula": "Co3O4", "space_group": "Fd-3m", "share_of_atoms": 0.292, "formation_energy_eV_per_atom": -1.309, "structure_is_from": "the Materials Project"}, {"formula": "Nb2O5", "space_group": "C2/c", "share_of_atoms": 0.292, "formation_energy_eV_per_atom": -2.995, "structure_is_from": "the Materials Project"}, {"formula": "O2", "share_of_atoms": 0.042}], "energy_above_that_mixture_meV_per_atom": 95}, "notes_on_the_results": {"notes": ["Another state ties with parallel spins, which are shown by convention.", "The crystal's relaxation began in space group Cm with 24 atoms in the primitive cell, and didn't keep that symmetry.", "Through its 6 O, Co1 shares edges with 4 Mn and 1 Nb, and corners with 2 Nb. Through their 6 O, Co2 and Co3 each share edges with 2 Co, 2 Mn and 1 Nb, and corners with 2 Nb. Through their 6 O, Mn1 and Mn2 each share edges with 2 Co, 2 Mn and 1 Nb, and corners with 2 Nb. Through its 6 O, Mn3 shares edges with 4 Co and 1 Nb, and corners with 2 Nb. Through its 6 O, Nb1 shares edges with 1 Co and 2 Mn, and corners with 4 Co and 2 Mn. Through its 6 O, Nb2 shares edges with 2 Co and 1 Mn, and corners with 2 Co and 4 Mn.", "No other structure of this formula was found to lie lower.", "The magnetic order is undecided, since the lowest states are too close to rank with confidence.", "Occupations of the d shells' natural orbitals, out of 1 for each spin, with U = 2.3 eV on Co and 1.7 eV on Mn: Co1, majority 0.99 × 2, 0.98, 0.35, 0.33 and minority 0.99 × 3, 0.34, 0.30; Co2, majority 1.00 × 2, 0.99, 0.59, 0.57 and minority 0.99 × 2, 0.43, 0.35, 0.16; Co3, majority 0.99 × 2, 0.97, 0.35, 0.33 and minority 0.99 × 2, 0.98, 0.34, 0.31; Mn3, majority 0.99 × 3, 0.51, 0.50 and minority 0.33, 0.32, 0.13, 0.11, 0.10. Other sites are left out.", "The electrons with a U may settle in several states, and this is the lowest that a search found in this cell. The orbitals with a U have less symmetry than the starting structure, and the atoms were free to follow.", "The band gap is indirect, from a point near k = (0.33, 0.64, 0.08) to the zone-boundary point k = (0, 0.5, 0). Both edges of the gap belong to the majority spin. The least direct gap within one spin lies at a point near k = (0.54, 0.4, −0.04). Here k is in the reciprocal axes of the conventional cell."]}, "run_times": {"relaxation_and_ground_state": ["The learned potential PET-OMat, first guess at the structure, which DFT may not use (24 atoms): 9 s on 4 vCPUs (AMD EPYC).", "r²SCAN+U single point, 66 runs (spin-polarised): from 11 s (24 atoms, 24 k-points, light settings) to 4.4 min (48 atoms, 24 k-points, light settings) on 16 vCPUs (AMD EPYC), summing to 93 min.", "r²SCAN+U single point (24 atoms, 48 k-points, light settings): 39 s on 4 vCPUs (AMD EPYC).", "r²SCAN+U search for the lowest filling of the orbitals, 4 runs (24 atoms, spin-polarised, light settings): from 70 s to 45 min (both of those: 12 k-points) on 4 vCPUs (AMD EPYC), summing to 89 min.", "r²SCAN+U relaxation, 5 runs (spin-polarised): from 54 s (24 atoms, 48 k-points, 7 steps) to 3.0 min (24 atoms, 75 k-points, 11 steps) on 16 vCPUs (AMD EPYC), summing to 7.5 min.", "r²SCAN+U single point with band energies, 3 runs (24 atoms, 168 k-points, spin-polarised): from 78 s (bands at 69 k-points) to 1.7 min (bands at 144 k-points) on 16 vCPUs (AMD EPYC), summing to 4.4 min.", "Together these used 34 vCPU-hours."]}}